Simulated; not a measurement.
{"formula": "C8HCsN4O2", "space_group": "P-1", "property": "orbital make-up of the electronic states", "method": {"name": "r²SCAN+rVV10, with Löwdin's projections of the states", "program": "our DFT code", "known_error": "In our tests on 61 crystals, our DFT code and VASP agreed within 0.05 eV on a centre and 1 point on a share nine times in ten, but another choice of orbitals often changes a share by 10 to 60% of itself, and typically moves a centre by 0.1 eV, or by 0.3 for an early metal's d and 0.7 for a metal's p."}, "notes": ["Our DFT code projects the states on free atoms' orbitals, made orthogonal by Löwdin's method, and our own script averages over energy, so counts and shares are approximate.", "A shell's centre is the mean energy of the middle 80% of its filled states, over all its element's atoms, and its marks are the means around their 10% and 90% points. Its count includes its share of the bonds, so a formally empty shell has one too.", "Energies are from the valence-band top, and states are counted down to −12 eV, or −17 for Cs 5p. A shell may have gaps between its marks, so its centre is a mean and needn't be a level. Weight in a distant band can pull a mark far out, and the centre too.", "The shares of the highest filled and the lowest empty state are means over any states that are degenerate with them. Those within 0.3 eV can differ, since a flatter band nearby can outweigh that state.", "The rest of the states lies in shells that aren't named, such as most elements' outer s, or in no orbital, as between the atoms. Most metals' empty p shells aren't projected on, so their neighbours' counts and shares take in part of that weight.", "The empty d shell of Cs isn't projected on, so the other atoms' shares take in part of that weight.", "These states are calculated without spin–orbit coupling, which would split Cs 5p.", "The remaining notes are on the crystal's structure and ground state.", "The gap in r²SCAN+rVV10 is typically 20 to 30% too narrow, by our tests."], "caution": "Some of these results are doubtful; see the notes after them.", "structure": {"cell": {"a": 5.764, "b": 9.14, "c": 9.447, "alpha": 111.22, "beta": 89.5, "gamma": 101.67}, "sites": [["Cs", "2i", 0.1181, 0.2827, 0.0066], ["C", "2i", 0.2065, 0.3638, 0.456], ["C", "2i", 0.2571, 0.9293, 0.5864], ["C", "2i", 0.2931, 0.7377, 0.3568], ["C", "2i", 0.3514, 0.4683, 0.719], ["C", "2i", 0.3652, 0.3637, 0.5685], ["C", "2i", 0.4191, 0.0887, 0.2519], ["C", "2i", 0.446, 0.8552, 0.6095], ["C", "2i", 0.4753, 0.7378, 0.4712], ["O", "2i", 0.1843, 0.0422, 0.678], ["O", "2i", 0.2601, 0.6543, 0.2225], ["N", "2i", 0.0792, 0.3617, 0.3605], ["N", "2i", 0.171, 0.8529, 0.435], ["N", "2i", 0.3044, 0.0368, 0.1374], ["N", "2i", 0.3302, 0.5544, 0.8413], ["H", "2i", 0.0409, 0.8867, 0.3871]], "relaxed_in": "r²SCAN+rVV10", "starting_structure": "a measured one from the Crystallography Open Database"}, "values": {"filled_shells": {"Cs 5p": {"electrons_per_atom": 6.0, "centre_eV": -6.73, "lower_mark_eV": -7.2, "upper_mark_eV": -5.4}, "C 2p": {"electrons_per_atom": 2.3, "centre_eV": -5.79, "lower_mark_eV": -10.5, "upper_mark_eV": -2.0}, "O 2p": {"electrons_per_atom": 4.6, "centre_eV": -4.22, "lower_mark_eV": -7.7, "upper_mark_eV": -1.6}, "N 2p": {"electrons_per_atom": 3.6, "centre_eV": -4.01, "lower_mark_eV": -8.6, "upper_mark_eV": -1.8}, "H 1s": {"electrons_per_atom": 0.5, "centre_eV": -8.95, "lower_mark_eV": -11.6, "upper_mark_eV": -6.2}}, "shares_within_0.3_eV_of_the_valence_band_top_percent": {"C 2p": 55, "N 2p": 38, "O 2p": 6, "the rest": 1}, "shares_within_0.3_eV_of_the_conduction_band_bottom_percent": {"C 2p": 60, "O 2p": 22, "N 2p": 16, "the rest": 3}, "shares_of_the_highest_filled_state_percent": {"C 2p": 55, "N 2p": 37, "O 2p": 7, "the rest": 1}, "shares_of_the_lowest_empty_state_percent": {"C 2p": 62, "O 2p": 21, "N 2p": 14, "the rest": 3}}, "ground_state": {"method": "r²SCAN+rVV10", "program": "our DFT code", "energy_above_hull_meV_per_atom": 283, "magnetic_order": "none"}, "notes_on_the_results": {"notes": ["What a shell has below the lowest energy that is counted, as in the 2s bands of N, O and F, is left out, so its count can be short. That limit may run through a band here, so the marks and centres of C 2p and H 1s may depend on it.", "The highest energy at which Cs 5p holds most of the states is −6.59 eV, and the next band begins 0.15 eV above that."]}, "run_times": {"this_property": ["Our DFT code, r²SCAN+rVV10 single point with density of states (32 atoms, 45 k-points, 490-point k-mesh for the density of states): 88 s on 16 vCPUs (AMD EPYC)."]}}